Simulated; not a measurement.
{"formula": "Hf3Cu4Ga2", "space_group": "C2/m", "property": "Bader charges", "method": {"name": "r²SCAN, with Bader's analysis of the density", "program": "our DFT code", "known_error": "In our tests on over 100 crystals, our DFT code's and VASP's mean charges of an element differed by 0.01 e in the median, and by about 0.3 e at most, in perchlorates, where our DFT code's match a calculation with all the electrons."}, "notes": ["Sites are numbered by element in the order of the structure's list, and are given only where an element's atoms differ by 0.05 e or more.", "A Bader charge is not an oxidation state: in a salt it's usually smaller, and in an alloy it also counts how the atoms share the space.", "Our own script averages the atoms' charges, and gives any maximum of the density on a bond between two like atoms of a non-metal or metalloid to those atoms.", "Electrons between the atoms, as in an electride, count as an atom's unless the density has a maximum there.", "The values leave out spin–orbit coupling."], "structure": {"cell": {"a": 9.578, "b": 4.163, "c": 7.937, "beta": 116.64}, "sites": [["Hf", "2a", 0, 0, 0], ["Hf", "4i", 0.3406, 0, 0.3211], ["Cu", "4i", 0.0847, 0, 0.4197], ["Cu", "4i", 0.2932, 0, 0.9598], ["Ga", "4i", 0.3813, 0, 0.7166]], "relaxed_in": "r²SCAN", "starting_structure": "a calculated one from the Alexandria database"}, "values": {"mean_charges_e": {"Hf": 1.53, "Cu": -0.77, "Ga": -0.75}, "charges_of_unlike_sites_e": {"Cu1": -0.72, "Cu2": -0.82}, "mean_basin_volumes_Å3": {"Hf": 14.5, "Cu": 15.8, "Ga": 17.4}}, "ground_state": {"method": "r²SCAN", "program": "our DFT code", "energy_above_hull_meV_per_atom": 54, "magnetic_order": "none"}, "notes_on_the_results": {"notes": ["The remaining notes are on the crystal's structure and ground state.", "Another structure of this formula, one built by analogy with a form of Hf₃Cu₄Si₂, in space group P-62m, lies 45 meV per atom below the crystal."]}, "run_times": {"this_property": ["Our DFT code, r²SCAN single point with Bader charges (9 atoms, 720 k-points): 20 s on 16 vCPUs (Intel Xeon)."]}}